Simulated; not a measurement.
{"formula": "Rh2VGa", "space_group": "I4/mmm", "property": "magnetic ground state among collinear orders", "method": {"name": "r²SCAN", "program": "dft", "known_error": "On metals of V to Ni other than oxides and halides in our tests, it told rightly whether a magnet has a net moment or is an antiferromagnet in 82 of 96, made strong magnets' net moments 14% too large on average, and gave moments to 13 of 22 that have no magnetic order. Its competing phases and elements may have used any of our builds. Put on one zero, their energies agreed within 0.13 meV per atom in nine of ten, but about one magnetic run in fifty ended in another state."}, "notes": ["The moments are spins alone, and a site's is that within a sphere whose radius is about 0.4 of its atom's shortest bond.", "The polarisation is averaged over about 0.1 eV.", "Moments that are too large can reverse the polarisation's sign, as they do in iron.", "In our tests r²SCAN made most magnetic metals' net moments too large, a few by over half. A weak moment can be several times too large, and even a large one may not be real."], "caution": "Some of these results are doubtful; see the notes after them.", "structure": {"cell": {"a": 3.952, "c": 6.948}, "sites": [["Rh", "4d", 0, 0.5, 0.25], ["V", "2a", 0, 0, 0], ["Ga", "2b", 0, 0, 0.5]], "relaxed_in": "r²SCAN", "starting_structure": "a calculated one from the Open Quantum Materials Database"}, "values": {"magnetic_order": "ferromagnetic", "kind_of_order_is_decided_in_this_method": true, "net_moment_μB_per_formula_unit": 0.46, "magnetisation_T": 0.099, "site_moments_μB": {"V": [0.95, -0.1]}, "spin_polarisation_at_fermi_level_percent": 9, "list_of_orders": [{"order": "parallel spins (0.9 μB on V)", "energy_meV_per_magnetic_atom": 0}, {"order": "spins opposed in half of the V–V pairs at 3.97 Å, half at 4.44 Å and none at 6.88 Å (0.9 μB on V)", "energy_meV_per_magnetic_atom": 10.3}, {"order": "spins opposed in half of the V–V pairs at 3.97 Å, half at 4.44 Å and all at 6.88 Å (0.9 μB on V)", "energy_meV_per_magnetic_atom": 13.1}, {"order": "spins opposed in none of the V–V pairs at 3.97 Å, all at 4.44 Å and none at 6.88 Å (0.7 μB on V)", "energy_meV_per_magnetic_atom": 14.8}, {"order": "spins opposed in all of the V–V pairs at 3.97 Å, half at 4.44 Å and none at 6.88 Å (0.8 μB on V)", "energy_meV_per_magnetic_atom": 30}]}, "ground_state": {"method": "r²SCAN", "program": "dft", "energy_above_hull_meV_per_atom": 0}, "notes_on_the_results": {"notes": ["By their coarse meshes of k-points, the list's energies can be several meV off.", "Learned potentials relaxed some other structures of this formula and put them higher, and DFT didn't calculate them, so one may still be lower.", "This is the lowest state found from nine collinear starts. The list's distances and energies, per magnetic atom, are from rougher runs with fewer k-points, on the structure relaxed from parallel spins. With the two compared states relaxed and with the full k-points, the best other state (spins opposed in none of the pairs at 3.97 Å, all at 4.44 Å and none at 6.88 Å) lies 28 meV per magnetic atom higher. The list leaves out further states, from +24 up. The atoms that count as magnetic here are half of the V.", "In its magnetic order, a distortion shifts atoms by up to 0.01 Å, which is averaged out in the structure that is given."]}}